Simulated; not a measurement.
{"formula": "KUO2(NO3)3", "space_group": "C2/c", "property": "refractive index and optical absorption", "method": {"name": "r²SCAN by independent particles, moved to HSE06's gap, without excitons, local fields, phonons or spin–orbit coupling", "program": "dft", "known_error": "In our tests on 54 crystals with direct gaps over 1.2 eV, it missed the refractive index measured below the gap by 3% on average, while Abbe numbers were about a quarter too high, and absorption near the edge was often only half the measured."}, "notes": ["The nitrate ion also absorbs light near 4.1 eV, by an excitation within the ion, which a band gap leaves out (in water at 303 nm: Holliman et al., 2017, Sci. Rep. 7, 11105).", "The onsets share the error of HSE06's gap.", "Coordinates of k are in the reciprocal axes of the conventional cell.", "The remaining notes are on the crystal's structure and ground state.", "Where empty 5f levels set the gap, that in r²SCAN can be far narrower than a hybrid functional's, and we haven't tested it against measurement.", "With spin–orbit coupling a gap in r²SCAN is usually too narrow, so it needn't be nearer the real one than the gap without."], "caution": "Some of these results are doubtful; see the notes after them.", "values": {"refractive_index_at_long_wavelengths": 1.66, "electronic_permittivity": 2.77, "refractive_index_at_589_nm": 1.69, "refractive_index_at_589_nm_by_polarisation": {"at 30° from a": 1.57, "along b": 1.75, "at 55° from c": 1.75}, "birefringence_at_long_wavelengths": 0.162, "birefringence_at_589_nm": 0.181, "abbe_number": 36, "onset_of_direct_absorption_at_1_per_μm_eV": 4.79, "onset_above_band_gap_eV": 0.0, "onset_of_direct_absorption_at_10_per_μm_eV": 5.35, "direct_absorption_at_589_nm_per_μm": 0, "efficiency_of_an_ideal_solar_cell_0.5_μm_thick_by_direct_absorption_percent": 0.0}, "structure": {"cell": {"a": 13.427, "b": 9.836, "c": 7.776, "beta": 115.69}, "sites": [["K", "4c", 0.25, 0.25, 0], ["U", "4e", 0, 0.2299, 0.25], ["N", "4e", 0, 0.5244, 0.25], ["N", "8f", 0.164, 0.0768, 0.5698], ["O", "4e", 0, 0.6474, 0.25], ["O", "8f", 0.0682, 0.455, 0.3902], ["O", "8f", 0.0971, 0.019, 0.4162], ["O", "8f", 0.0981, 0.2313, 0.1552], ["O", "8f", 0.1484, 0.2041, 0.5799], ["O", "8f", 0.2372, 0.0158, 0.6972]], "relaxed_in": "r²SCAN", "starting_structure": "a calculated one from the Materials Project"}, "ground_state": {"method": "r²SCAN", "program": "dft", "energy_above_hull_meV_per_atom": 0, "magnetic_order": "none"}, "notes_on_the_results": {"notes": ["Every transition is moved up by 1.84 eV, which makes the least direct gap 4.79 eV, as in HSE06. That is also its band gap.", "The transition across r²SCAN's least direct gap, at a point near k = (0, 0.62, 0), is weak: its Kane energy 2|p|²/m is 0.01 eV, as a mean over polarisations. That is summed over the 2 transitions within about 0.03 eV of the lowest. The first transition at that point whose mean Kane energy is 1 eV or more lies 2.26 eV higher.", "Some polarisation reaches 1 per μm at 4.79 eV, and at 5.02 eV all of them do, a spread of 0.24 eV. The first polarisation lies at 42° from c and the last at 28° from a, 78° apart.", "Up to 12 eV, the mean ε₂, smoothed, has 5 peaks, of which the lowest in energy and the most prominent are 2.4 at 5.6 eV, 4.6 at 7.6 eV, 3.1 at 9.7 eV and 1.8 at 10.6 eV.", "Local fields, which are strong in a molecule or a molecular ion, would lower the index most along its bonds, and can halve the birefringence. With an empty 5f shell, the real absorption can begin far under HSE06's gap. UO₃'s begins about 1 eV under it (Wei et al., Chem. Sci. 16, 6744, 2025), and uranyl salts absorb from 2.5 eV (Skrodzki et al., Sci. Rep. 8, 11629, 2018), though our HSE06 gives UO₂F₂ a gap of 5.0 eV. If p, d or f levels of uranium form a band edge, spin–orbit coupling mixes them, which can brighten a weak or forbidden transition, though not one that parity forbids, and can shrink the spread between polarisations. r²SCAN misplaces the f levels of uranium, so the transitions from or to them are unreliable.", "Spin–orbit coupling, which is left out, narrows the least direct gap by 0.23 eV, and may move the onsets by as much.", "A uranyl group also absorbs light from about 2.5 eV (Skrodzki et al., 2018, Sci. Rep. 8, 11629), by an excitation within the group, which a band gap leaves out."]}, "run_times": {"this_property": ["HSE06 single point with band energies (32 atoms, 3×3×3 k-mesh, bands at 6 k-points): 4.0 min on 16 vCPUs (AMD EPYC).", "r²SCAN single point with independent-particle optics, 2 runs (32 atoms, 36 k-points): 24 s (1 k-point for the optics, 75 empty bands) and 3.7 min (122 empty bands) on 16 vCPUs (AMD EPYC).", "Together these used 2.2 vCPU-hours."]}}